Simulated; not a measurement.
{"formula": "HfZrBi4", "space_group": "P2/m", "property": "plasma frequency and Fermi velocity", "method": {"name": "r²SCAN+rVV10", "program": "The DFT code and BoltzTraP2 26.3.1", "known_error": "In our tests on 28 metals, its plasma frequencies missed the measured ones by 13% in the median and were mostly too high, most of all in the magnets Fe and FeSn, at 1.7 and 2.6 times the measured."}, "notes": ["BoltzTraP2 interpolated the bands from 882 irreducible k-points. The sums over the Fermi surface are at 300 K, without spin–orbit coupling. The plasma frequency is Drude's, unscreened. All electrons are taken to have one mean free path λ, which isn't calculated. Correlations that make electrons heavier are left out."], "values": {"plasma_frequency_eV": 5.25, "rms_fermi_velocity_1e5_m_per_s": 9.41, "resistivity_times_mean_free_path_1e-16_ohm_m2": 17.6, "lowest_plasma_frequency_eV": 1.6, "highest_plasma_frequency_eV": 6.42, "resistivity_times_mean_free_path_along_best_axis_1e-16_ohm_m2": 11.9, "resistivity_times_mean_free_path_along_worst_axis_1e-16_ohm_m2": 132}, "structure": {"cell": {"a": 5.847, "b": 3.352, "c": 8.969, "beta": 102.44}, "sites": [["Hf", "1a", 0, 0, 0], ["Zr", "1e", 0.5, 0.5, 0], ["Bi", "2m", 0.2367, 0, 0.7163], ["Bi", "2n", 0.2599, 0.5, 0.2825]], "relaxed_in": "r²SCAN+rVV10", "starting_structure": "a calculated one from the Alexandria database"}, "ground_state": {"method": "r²SCAN+rVV10", "program": "dft", "energy_above_hull_meV_per_atom": 147, "magnetic_order": "none"}, "notes_on_the_results": {"notes": ["The plasma frequency is 6.42 eV along b, 6.24 along a and 1.60 normal to the ab plane, with a root mean square of 5.25. On their own k-mesh, these sums have 0.34 states per eV and atom at the Fermi level.", "The resistivity times λ is 11.9 × 10⁻¹⁶ Ω m² along b, 12.7 along a and 132 normal to the ab plane, with a harmonic mean of 17.6.", "The remaining notes are on the crystal's structure and ground state.", "Another structure of this formula, one from OQMD in space group I422, lies 144 meV per atom below the crystal."]}, "run_times": {"this_property": ["r²SCAN+rVV10 single point with band energies, 5 runs (6 atoms, 280 k-points): from 12 s (bands at 124 k-points) to 28 s (bands at 320 k-points) on 16 vCPUs (Intel Xeon), summing to 97 s.", "BoltzTraP2, band interpolation and Boltzmann transport, 3 runs (6 atoms): from 7 s (6 bands, 124 irreducible k-points) to 10 s (7 bands, 882 irreducible k-points) on 4 vCPUs (AMD EPYC), summing to 26 s.", "Together these used 28 vCPU-minutes."]}}